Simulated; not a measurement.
{"formula": "Y2Ga", "space_group": "Pmmn", "property": "Bader charges", "method": {"name": "r²SCAN, with Bader's analysis of the density", "program": "our DFT code", "known_error": "In our tests on over 100 crystals, our DFT code's and VASP's mean charges of an element differed by 0.01 e in the median, and by about 0.3 e at most, in perchlorates, where our DFT code's match a calculation with all the electrons."}, "notes": ["Sites are numbered by element in the order of the structure's list, and are given only where an element's atoms differ by 0.05 e or more.", "A Bader charge is not an oxidation state: in a salt it's usually smaller, and in an alloy it also counts how the atoms share the space.", "Our own script averages the atoms' charges, and gives any maximum of the density on a bond between two like atoms of a non-metal or metalloid to those atoms.", "Electrons between the atoms, as in an electride, count as an atom's unless the density has a maximum there."], "caution": "The crystal's structure or ground state is in some doubt; see the notes after the results.", "structure": {"origin_choice": 2, "cell": {"a": 5.213, "b": 6.621, "c": 8.884}, "sites": [["Y", "2a", 0.25, 0.25, 0.0755], ["Y", "2b", 0.25, 0.75, 0.404], ["Y", "4e", 0.25, 0.5129, 0.7392], ["Ga", "2a", 0.25, 0.25, 0.4154], ["Ga", "2b", 0.25, 0.75, 0.0748]], "relaxed_in": "r²SCAN", "starting_structure": "a calculated one from the Alexandria database"}, "values": {"mean_charges_e": {"Y": 1.17, "Ga": -2.34}, "charges_of_unlike_sites_e": {"Y1": 1.32, "Y2": 1.24, "Y3": 1.06}, "mean_basin_volumes_Å3": {"Y": 19.9, "Ga": 36.9}}, "ground_state": {"method": "r²SCAN", "program": "our DFT code", "energy_above_hull_meV_per_atom": 73, "magnetic_order": "ferromagnetic"}, "notes_on_the_results": {"notes": ["The remaining notes are on the crystal's structure and ground state.", "The crystal's relaxation began in space group P6_3/mmc with 6 atoms in the primitive cell, and didn't keep that symmetry.", "Another structure of this formula, one built by analogy with a form of Y₂Al, in space group Pnma, lies 36 meV per atom below the crystal.", "DFT often gives a metal weak moments that the real one lacks, so this one's may not be real."]}, "run_times": {"this_property": ["Our DFT code, r²SCAN single point with Bader charges (24 atoms, 288 k-points, spin-polarised): 2.8 min on 16 vCPUs (AMD EPYC)."]}}